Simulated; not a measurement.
{"series": "Core levels after adsorption of the methylaluminium chlorides on bare monoclinic HfO₂(001)", "what_changes": "the number of Cl", "about": "These values are gathered from the members' own records, and the series may have further members that aren't given here. A pair of members is compared in the methods that have both. The methods disagree on it if two put it in opposite orders, each by more than any stated margin, and it's otherwise too close to tell if one is within that margin. Signs are counted likewise. A percentage is null where the mean size is within the margin. Agreement between methods doesn't show that they're right.", "quantities": [{"quantity": "Al 2p3/2 binding energy from the clean face's vacuum level, in eV", "methods_and_checks": ["Plane-wave PAW DFT in VASP 6.6.1, as the difference of total energies with and without a core hole, corrected on a surface for the hole's periodic images. Each functional takes the same structure, which r²SCAN+rVV10 in our DFT code relaxed, mostly from a learned potential's proposal. Each element's binding energies are tied to one measured line, so the functionals' agreement on their size shows little, and it's their changes between members that test them. The runs have a frozen core, and on our test molecules r²SCAN's 2p shifts of Al, Si, P and S were on average 6 to 7% larger than all-electron PySCF's, by up to 0.6 eV, and some metals' were off by as large a share or more. A small shift whose initial- and final-state parts nearly cancel can be off by a larger one. A member with unlike atoms of an element gives the sort that its note names. Unless the quantity names an element, that atom can be of another element from one member to the next, as the one that binds comes first. Outside metals each face has its own zero, its vacuum level, so a change of binding energy between faces includes that of their potentials, and spectra wouldn't show it as it stands. Members can differ in their site and coverage, and their own records have the known errors."], "members": [{"member": "AlMe3", "note": "2p3/2 of Al in AlMe3, bonded to 3 C, and to O of the surface; its sort is unchecked against measurements", "r²SCAN": 78.22, "HSE06": 78.18, "PBEsol": 78.1}, {"member": "AlMe2Cl", "note": "2p3/2 of Al in AlMe2Cl, bonded to 2 C and Cl, and to O of the surface; its sort is unchecked against measurements", "r²SCAN": 78.61, "HSE06": 78.56, "PBEsol": 78.52}, {"member": "AlCl3", "note": "2p3/2 of Al in AlCl3, bonded to 3 Cl, and to 2 O of the surface; its sort is unchecked against measurements", "r²SCAN": 79.82, "HSE06": 79.78, "PBEsol": 79.57}], "agreement": {"margin": 0.1, "all methods": {"on_each_member's_sign": {"agree": 3, "disagree": 0}, "on_each_pair's_order": {"agree": 3, "disagree": 0}}, "HSE06 against r²SCAN": {"on_each_member's_sign": {"agree": 3, "disagree": 0}, "on_each_pair's_order": {"agree": 3, "disagree": 0}, "mean_difference": -0.0433, "mean_absolute_difference_as_percent_of_the_mean_size": 0.1, "mean_absolute_difference_in_changes_between_members_as_percent_of_their_mean_size": 0.6}, "PBEsol against r²SCAN": {"on_each_member's_sign": {"agree": 3, "disagree": 0}, "on_each_pair's_order": {"agree": 3, "disagree": 0}, "mean_difference": -0.153, "mean_absolute_difference_as_percent_of_the_mean_size": 0.2, "mean_absolute_difference_in_changes_between_members_as_percent_of_their_mean_size": 10.0}}}, {"quantity": "shift of the named atom's line from the free molecule's, in eV", "methods_and_checks": ["Plane-wave PAW DFT in VASP 6.6.1, as the difference of total energies with and without a core hole, corrected on a surface for the hole's periodic images. Each functional takes the same structure, which r²SCAN+rVV10 in our DFT code relaxed, mostly from a learned potential's proposal. Each element's binding energies are tied to one measured line, so the functionals' agreement on their size shows little, and it's their changes between members that test them. The runs have a frozen core, and on our test molecules r²SCAN's 2p shifts of Al, Si, P and S were on average 6 to 7% larger than all-electron PySCF's, by up to 0.6 eV, and some metals' were off by as large a share or more. A small shift whose initial- and final-state parts nearly cancel can be off by a larger one. A member with unlike atoms of an element gives the sort that its note names. Unless the quantity names an element, that atom can be of another element from one member to the next, as the one that binds comes first. Outside metals each face has its own zero, its vacuum level, so a change of binding energy between faces includes that of their potentials, and spectra wouldn't show it as it stands. Members can differ in their site and coverage, and their own records have the known errors."], "members": [{"member": "AlMe3", "note": "2p3/2 of Al in AlMe3, bonded to 3 C, and to O of the surface; counted from free AlMe3's Al bonded to 3 C; its sort is unchecked against measurements", "r²SCAN": -1.12, "HSE06": -1.13, "PBEsol": -1.21}, {"member": "AlMe2Cl", "note": "2p3/2 of Al in AlMe2Cl, bonded to 2 C and Cl, and to O of the surface; counted from free AlMe2Cl's Al bonded to 2 C and Cl; its sort is unchecked against measurements", "r²SCAN": -1.85, "HSE06": -1.87, "PBEsol": -1.85}, {"member": "AlCl3", "note": "2p3/2 of Al in AlCl3, bonded to 3 Cl, and to 2 O of the surface; counted from free AlCl3's Al bonded to 3 Cl; its sort is unchecked against measurements", "r²SCAN": -2.82, "HSE06": -2.86, "PBEsol": -2.84}], "agreement": {"margin": 0.1, "all methods": {"on_each_member's_sign": {"agree": 3, "disagree": 0}, "on_each_pair's_order": {"agree": 3, "disagree": 0}}, "HSE06 against r²SCAN": {"on_each_member's_sign": {"agree": 3, "disagree": 0}, "on_each_pair's_order": {"agree": 3, "disagree": 0}, "mean_difference": -0.0233, "mean_absolute_difference_as_percent_of_the_mean_size": 1.2, "mean_absolute_difference_in_changes_between_members_as_percent_of_their_mean_size": 1.8}, "PBEsol against r²SCAN": {"on_each_member's_sign": {"agree": 3, "disagree": 0}, "on_each_pair's_order": {"agree": 3, "disagree": 0}, "mean_difference": -0.0367, "mean_absolute_difference_as_percent_of_the_mean_size": 1.9, "mean_absolute_difference_in_changes_between_members_as_percent_of_their_mean_size": 5.3}}}, {"quantity": "C 1s binding energy from the clean face's vacuum level, in eV", "methods_and_checks": ["Plane-wave PAW DFT in VASP 6.6.1, as the difference of total energies with and without a core hole, corrected on a surface for the hole's periodic images. Each functional takes the same structure, which r²SCAN+rVV10 in our DFT code relaxed, mostly from a learned potential's proposal. Each element's binding energies are tied to one measured line, so the functionals' agreement on their size shows little, and it's their changes between members that test them. The runs have a frozen core, and on our test molecules r²SCAN's 2p shifts of Al, Si, P and S were on average 6 to 7% larger than all-electron PySCF's, by up to 0.6 eV, and some metals' were off by as large a share or more. A small shift whose initial- and final-state parts nearly cancel can be off by a larger one. A member with unlike atoms of an element gives the sort that its note names. Unless the quantity names an element, that atom can be of another element from one member to the next, as the one that binds comes first. Outside metals each face has its own zero, its vacuum level, so a change of binding energy between faces includes that of their potentials, and spectra wouldn't show it as it stands. Members can differ in their site and coverage, and their own records have the known errors."], "members": [{"member": "AlMe3", "note": "1s of C in AlMe3, bonded to 3 H and Al, and to Hf of the surface; its sort is unchecked against measurements", "r²SCAN": 289.18, "HSE06": 289.24, "PBEsol": 289.24}, {"member": "AlMe2Cl", "note": "1s of C in AlMe2Cl, bonded to 3 H and Al; its sort is unchecked against measurements", "r²SCAN": 288.34, "HSE06": 288.38, "PBEsol": 288.46}], "agreement": {"margin": 0.1, "all methods": {"on_each_member's_sign": {"agree": 2, "disagree": 0}, "on_each_pair's_order": {"agree": 1, "disagree": 0}}, "HSE06 against r²SCAN": {"on_each_member's_sign": {"agree": 2, "disagree": 0}, "on_each_pair's_order": {"agree": 1, "disagree": 0}, "mean_difference": 0.05, "mean_absolute_difference_as_percent_of_the_mean_size": 0.0, "mean_absolute_difference_in_changes_between_members_as_percent_of_their_mean_size": 2.4}, "PBEsol against r²SCAN": {"on_each_member's_sign": {"agree": 2, "disagree": 0}, "on_each_pair's_order": {"agree": 1, "disagree": 0}, "mean_difference": 0.09, "mean_absolute_difference_as_percent_of_the_mean_size": 0.0, "mean_absolute_difference_in_changes_between_members_as_percent_of_their_mean_size": 7.1}}}, {"quantity": "shift from the substrate's own line, of a surface atom that the species has changed, in eV", "methods_and_checks": ["Plane-wave PAW DFT in VASP 6.6.1, as the difference of total energies with and without a core hole, corrected on a surface for the hole's periodic images. Each functional takes the same structure, which r²SCAN+rVV10 in our DFT code relaxed, mostly from a learned potential's proposal. Each element's binding energies are tied to one measured line, so the functionals' agreement on their size shows little, and it's their changes between members that test them. The runs have a frozen core, and on our test molecules r²SCAN's 2p shifts of Al, Si, P and S were on average 6 to 7% larger than all-electron PySCF's, by up to 0.6 eV, and some metals' were off by as large a share or more. A small shift whose initial- and final-state parts nearly cancel can be off by a larger one. A member with unlike atoms of an element gives the sort that its note names. Unless the quantity names an element, that atom can be of another element from one member to the next, as the one that binds comes first. Outside metals each face has its own zero, its vacuum level, so a change of binding energy between faces includes that of their potentials, and spectra wouldn't show it as it stands. Members can differ in their site and coverage, and their own records have the known errors."], "members": [{"member": "AlMe3", "note": "4f7/2 of surface Hf bonded to 5 O, and to C of the species; its sort is unchecked against measurements", "r²SCAN": 0.11, "HSE06": 0.12, "PBEsol": 0.1}, {"member": "AlMe2Cl", "note": "4f7/2 of surface Hf bonded to 4 O, and to Cl of the species; its sort is unchecked against measurements", "r²SCAN": 0.02, "HSE06": 0.04, "PBEsol": 0.03}, {"member": "AlCl3", "note": "4f7/2 of surface Hf bonded to 5 O, and to Cl of the species; its sort is unchecked against measurements", "r²SCAN": 0.16, "HSE06": 0.18, "PBEsol": 0.15}], "agreement": {"margin": 0.1, "all methods": {"on_each_member's_sign": {"agree": 1, "disagree": 0, "too_close_to_tell": 2}, "on_each_pair's_order": {"agree": 1, "disagree": 0, "too_close_to_tell": 2}}, "HSE06 against r²SCAN": {"on_each_member's_sign": {"agree": 2, "disagree": 0, "too_close_to_tell": 1}, "on_each_pair's_order": {"agree": 1, "disagree": 0, "too_close_to_tell": 2}, "mean_difference": 0.0167, "mean_absolute_difference_as_percent_of_the_mean_size": null, "mean_absolute_difference_in_changes_between_members_as_percent_of_their_mean_size": null}, "PBEsol against r²SCAN": {"on_each_member's_sign": {"agree": 1, "disagree": 0, "too_close_to_tell": 2}, "on_each_pair's_order": {"agree": 1, "disagree": 0, "too_close_to_tell": 2}, "mean_difference": -0.00333, "mean_absolute_difference_as_percent_of_the_mean_size": null, "mean_absolute_difference_in_changes_between_members_as_percent_of_their_mean_size": null}}}, {"quantity": "Cl 2p3/2 binding energy from the clean face's vacuum level, in eV", "methods_and_checks": ["Plane-wave PAW DFT in VASP 6.6.1, as the difference of total energies with and without a core hole, corrected on a surface for the hole's periodic images. Each functional takes the same structure, which r²SCAN+rVV10 in our DFT code relaxed, mostly from a learned potential's proposal. Each element's binding energies are tied to one measured line, so the functionals' agreement on their size shows little, and it's their changes between members that test them. The runs have a frozen core, and on our test molecules r²SCAN's 2p shifts of Al, Si, P and S were on average 6 to 7% larger than all-electron PySCF's, by up to 0.6 eV, and some metals' were off by as large a share or more. A small shift whose initial- and final-state parts nearly cancel can be off by a larger one. A member with unlike atoms of an element gives the sort that its note names. Unless the quantity names an element, that atom can be of another element from one member to the next, as the one that binds comes first. Outside metals each face has its own zero, its vacuum level, so a change of binding energy between faces includes that of their potentials, and spectra wouldn't show it as it stands. Members can differ in their site and coverage, and their own records have the known errors."], "members": [{"member": "AlMe2Cl", "note": "2p3/2 of Cl in AlMe2Cl, bonded to Al, and to Hf of the surface; its sort is unchecked against measurements", "r²SCAN": 205.01, "HSE06": 205.01, "PBEsol": 204.98}, {"member": "AlCl3", "note": "2p3/2 of Cl in AlCl3, bonded to Al, and to 2 Hf of the surface; the mean of 1 at 204.47 and 1 at 204.76 in r²SCAN; its sort is unchecked against measurements", "r²SCAN": 204.61, "HSE06": 204.63, "PBEsol": 204.65}], "agreement": {"margin": 0.1, "all methods": {"on_each_member's_sign": {"agree": 2, "disagree": 0}, "on_each_pair's_order": {"agree": 1, "disagree": 0}}, "HSE06 against r²SCAN": {"on_each_member's_sign": {"agree": 2, "disagree": 0}, "on_each_pair's_order": {"agree": 1, "disagree": 0}, "mean_difference": 0.01, "mean_absolute_difference_as_percent_of_the_mean_size": 0.0, "mean_absolute_difference_in_changes_between_members_as_percent_of_their_mean_size": 5.0}, "PBEsol against r²SCAN": {"on_each_member's_sign": {"agree": 2, "disagree": 0}, "on_each_pair's_order": {"agree": 1, "disagree": 0}, "mean_difference": 0.005, "mean_absolute_difference_as_percent_of_the_mean_size": 0.0, "mean_absolute_difference_in_changes_between_members_as_percent_of_their_mean_size": 17.5}}}]}